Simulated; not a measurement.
{"formula": "TaRhGa", "space_group": "P-62m", "property": "orbital make-up of the electronic states", "method": {"name": "r²SCAN, with Löwdin's projections of the states", "program": "our DFT code", "known_error": "In our tests on 61 crystals, our DFT code and VASP agreed within 0.05 eV on a centre and 1 point on a share nine times in ten, but another choice of orbitals often changes a share by 10 to 60% of itself, and typically moves a centre by 0.1 eV, or by 0.3 for an early metal's d and 0.7 for a metal's p."}, "notes": ["Our DFT code projects the states on free atoms' orbitals, made orthogonal by Löwdin's method, and our own script averages over energy, so counts and shares are approximate.", "A shell's centre is the mean energy of the middle 80% of its filled states, over all its element's atoms, and its marks are the means around their 10% and 90% points. Its count includes its share of the bonds, so a formally empty shell has one too.", "Energies are from the Fermi level, and states are counted down to −12 eV, or −17 for Ta 5d, Ga 4s and Ga 4p. A shell may have gaps between its marks, so its centre is a mean and needn't be a level. Weight in a distant band can pull a mark far out, and the centre too.", "Densities of states are of both spins, and are converged to about 5%, except beside narrow peaks and in dips. Those at the Fermi level are averaged over about 0.1 eV, so beside a steep edge they take in its tail.", "The rest of the states lies in shells that aren't named, such as most elements' outer s, or in no orbital, as between the atoms. Most metals' empty p shells aren't projected on, so their neighbours' counts and shares take in part of that weight.", "These states are calculated without spin–orbit coupling, which would split Ta 5d."], "structure": {"cell": {"a": 7.398, "c": 2.886}, "sites": [["Ta", "3f", 0.3659, 0, 0], ["Rh", "1a", 0, 0, 0], ["Rh", "2d", "1/3", "2/3", 0.5], ["Ga", "3g", 0.7042, 0, 0.5]], "relaxed_in": "r²SCAN", "starting_structure": "a calculated one, made by putting other elements into a structure from the Materials Project or the Crystallography Open Database and relaxing it with the learned potential PET-OMat"}, "values": {"filled_shells": {"Ta 5d": {"electrons_per_atom": 3.9, "centre_eV": -2.86, "lower_mark_eV": -6.1, "upper_mark_eV": -0.6}, "Rh 4d": {"electrons_per_atom": 8.2, "centre_eV": -3.47, "lower_mark_eV": -5.3, "upper_mark_eV": -1.7}, "Ga 4s": {"electrons_per_atom": 1.1, "centre_eV": -7.68, "lower_mark_eV": -9.8, "upper_mark_eV": -3.0}, "Ga 4p": {"electrons_per_atom": 2.4, "centre_eV": -3.8, "lower_mark_eV": -7.4, "upper_mark_eV": -1.0}}, "states_at_the_fermi_level_per_eV_per_atom": 0.49, "mean_states_per_eV_per_atom_in_ranges_from_the_fermi_level": {"−1.5 to 0 eV": 0.57, "−0.3 to 0 eV": 0.42, "0 to 0.3 eV": 0.32, "0 to 1.5 eV": 0.65}, "shares_at_the_fermi_level_percent": {"Ta 5d": 43, "Rh 4d": 31, "Ga 4p": 18, "Ga 4s": 1, "the rest": 6}, "states_at_the_fermi_level_per_eV_per_atom_of_its_element": {"Ta 5d": 0.64, "Rh 4d": 0.46, "Ga 4s": 0.012, "Ga 4p": 0.27}}, "ground_state": {"method": "r²SCAN", "program": "our DFT code", "energy_above_hull_meV_per_atom": 27, "magnetic_order": "none"}, "notes_on_the_results": {"notes": ["Within 1.5 eV of the Fermi level the density of states, per eV and atom and averaged over about 0.1 eV, is highest (1.21) at +1.40 eV. Within 1.5 eV of the Fermi level it is lowest (0.26) at +0.20 eV."]}, "run_times": {"this_property": ["Our DFT code, r²SCAN single point with density of states (9 atoms, 432 k-points, 2,300-point k-mesh for the density of states): 79 s on 4 vCPUs (AMD EPYC)."]}}